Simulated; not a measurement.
{"formula": "LaRhBi2", "space_group": "C2/c", "property": "band gap", "method": {"name": "HSE06, without phonons or spin–orbit coupling", "program": "dft", "known_error": "In our tests HSE06 closed several narrow gaps, of up to 0.3 eV, and an optical one of 0.75 eV. A zero can also be false where the real crystal has a lower symmetry."}, "caution": "The crystal's structure or ground state is in some doubt; see the notes after the results.", "values": {"band_gap_eV": 0.0, "band_gap_with_spin_orbit_eV": null}, "structure": {"cell": {"a": 6.038, "b": 13.083, "c": 6.157, "beta": 118.87}, "sites": [["La", "4e", 0, 0.1458, 0.25], ["Rh", "4e", 0, 0.7313, 0.25], ["Bi", "8f", 0.1842, 0.3981, 0.1294]], "relaxed_in": "r²SCAN+rVV10", "starting_structure": "a calculated one from the Alexandria database"}, "ground_state": {"method": "r²SCAN+rVV10", "program": "dft", "energy_above_hull_meV_per_atom": 50, "band_gap_eV": 0.0, "band_gap_with_spin_orbit_eV": 0.0, "magnetic_order": "none"}, "notes_on_the_results": {"notes": ["HSE06 with spin–orbit coupling wasn't run, since so plain a metal would have no gap with it either.", "The remaining notes are on the crystal's structure and ground state.", "Another structure of this formula, one from Alexandria in space group P4/nmm, lies 30 meV per atom below the crystal."]}, "run_times": {"this_property": ["HSE06 single point with band energies (8 atoms, 90 k-points, bands at 10 k-points): 65 s on 16 vCPUs (AMD EPYC)."]}}